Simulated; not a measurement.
{"material": "TiN(001) on AlPO₄(10−12) (berlinite structure)", "family": "metal films on oxides and halides", "design": {"metal": "TiN(001)", "substrate": "AlPO4(10-12)"}, "interface": "TiN(001) on AlPO₄(10−12) (berlinite structure)", "metal_structure": "rock salt", "model": "A clean film on a clean face, at 0 K. It is strained to a common cell with at least six of its atoms to a layer, and never to a smaller one or a multiple of that, even where the two lattices match, so it usually meets the face at many different sites. The work of adhesion is the work to part them, or twice the metal's surface energy if that is less. The contact angle follows from it by the Young–Dupré equation.", "method": "r²SCAN+rVV10 with PAW, in the DFT code. The learned potential PET-MAD searched for the face's reconstruction and the film's placing, and DFT relaxed the lowest that it found, with the ceramic's lower half held and the film's outer layers rigid. There is no dipole correction. The search had left different reconstructions on the slab's top and its underside, and the film was laid on each. The first is the top's, and the second is the underside's, copied to the top. The work is counted from the more stable interface, which is the second, to the lower of the two bare slabs and of the two free films. The structures, the distances and the work before the sides relax are that interface's. The ceramic's surface energy is that of a slab with the lower of those two reconstructions on both sides, by r²SCAN+rVV10, with its own PAW datasets and a smooth cutoff centred on 540 eV. Each material's crystal, the ceramic's surface energy and the metal's were calculated once beforehand, and aren't among this design's timed runs. The crystals are from the DFT code, and a surface energy whose method isn't given above is from the DFT code.", "check_against_measurements": {"summary": "The work of adhesion was compared with published wetting, mostly read at second hand (Harding 1970, Ogino 1973, Li 1992, Gladkikh 2015, and others). Nearly all is of liquid drops, whose works were divided by 0.78, the median ratio of the liquids' measured tensions to the calculated surface energies. On 46 pairs, changes were 0.73 J/m² off, against 0.84 for predicting none, but changes of substrate alone were no better than predicting none, and Fe, Co and Ni on silica came out about 1 J/m² too low. So the least change is supported only for a change of metal. A single contact angle, fitted to all pairs, does better, at 0.60. Pairs that reacted in the laboratory were left out, though some are allowed here, such as Ti on MgO. The angle was not scored, and the height and the barrier are unchecked. Three pairs that were found later, on Y₂O₃ and BaTiO₃, were missed by 0.4 to 0.6 J/m², and leave those figures nearly as they are. Only 16 of the listed crystals were compared, so the rest are unchecked, as are films of Sb, Bi and compounds.", "properties": {"work of adhesion": {"bar": "missed, with an error in a change of 0.73 J/m² where at most 0.45 was allowed, and 73% of signs right where 80% were needed", "least_change_taken_as_resolved": "0.8 J/m²"}}, "failed": {"a work of adhesion's change between two substrates": "an error in a change of 0.68 J/m², against a bar of 0.45 and 0.60 for predicting no change"}}, "warnings": ["The film is perfectly ordered, and none of its elements is let gather at a face. Its contact angle is only formal."], "caution": "Some of these results are doubtful; see the notes after them.", "work_of_adhesion_J_per_m2": 0.54, "work_to_part_J_per_m2": 0.54, "work_to_part_before_sides_relax_J_per_m2": 1.11, "work_to_part_by_PET_MAD_J_per_m2": 0.38, "given_back_as_sides_relax_J_per_m2": {"film": 0.22, "ceramic": 0.35}, "contact_angle_degrees": 134, "metal_surface_energy_J_per_m2": 1.78, "ceramic_surface_energy_mean_of_both_faces_J_per_m2": 1.08, "first_layer_above_highest_ceramic_atom_angstrom": 2.18, "first_layer_to_nearest_ceramic_atom": {"N–O": {"least_angstrom": 2.6, "mean_angstrom": 3.1, "film_atoms": 15, "film_atoms_near_the_least": 5, "near_means_within_angstrom": 0.35}, "N–Al": {"least_angstrom": 1.84, "mean_angstrom": 3.88, "film_atoms": 15, "film_atoms_near_the_least": 1, "near_means_within_angstrom": 0.35}, "N–P": {"least_angstrom": 3.43, "mean_angstrom": 3.94, "film_atoms": 15, "film_atoms_near_the_least": 5, "near_means_within_angstrom": 0.35}, "Ti–O": {"least_angstrom": 2.13, "mean_angstrom": 3.11, "film_atoms": 15, "film_atoms_near_the_least": 2, "near_means_within_angstrom": 0.35}, "Ti–Al": {"least_angstrom": 3.13, "mean_angstrom": 3.97, "film_atoms": 15, "film_atoms_near_the_least": 2, "near_means_within_angstrom": 0.35}, "Ti–P": {"least_angstrom": 3.41, "mean_angstrom": 4.02, "film_atoms": 15, "film_atoms_near_the_least": 4, "near_means_within_angstrom": 0.35}}, "in_the_top_angstrom_of_a_cell_of_the_bare_face": "5 O, for the reconstruction under the film", "area_angstrom2": 135.0, "film_principal_strains": [0.0355, -0.0264], "angle_as_laid_between_film_shortest_in_plane_bond_and_face_shortest_repeat_degrees": 25.2, "k_mesh": [3, 2, 1], "electron_barrier_with_HSE06_edges_eV": 1.6, "ceramic_HSE06_gap_on_its_mesh_eV": 7.84, "barrier_range_over_the_middle_atoms_eV": 0.88, "barrier_definition": "The bulk's HSE06 conduction edge, lined up on the electrostatic potential at the slab's middle atoms, less the slab's r²SCAN+rVV10 Fermi level. The range is the span of those atoms' line-ups. That span is between single sites of a thin, relaxed slab, and isn't the mean's error. In 173 test designs the innermost atoms alone moved the mean by at most about 0.25 eV.", "crystals": ["AlPO₄ is indexed in P3221, with a = 4.892 Å, c = 10.889 Å, as DFT relaxed it. It started from the Crystallography Open Database's entry 9006404, which PET-MAD relaxed first."], "structure_relaxed_by_PET_MAD": {"cell_angstrom": [[3.269, -9.221, 0.0], [14.638, 0.0, 0.0], [0.0, 0.0, 28.415]], "elements": ["O", "O", "O", "O", "Al", "Al", "P", "P", "O", "O", "O", "O", "O", "O", "O", "O", "Al", "Al", "P", "P", "O", "O", "O", "O", "O", "O", "O", "O", "P", "P", "Al", "Al", "O", "O", "O", "O", "O", "O", "O", "O", "Al", "Al", "P", "P", "O", "O", "O", "O", "O", "O", "O", "O", "Al", "Al", "P", "P", "O", "O", "O", "O", "O", "O", "O", "O", "P", "P", "Al", "Al", "O", "O", "O", "O", "O", "O", "O", "O", "Al", "Al", "P", "P", "O", "O", "O", "O", "O", "O", "O", "O", "Al", "Al", "P", "P", "O", "O", "O", "O", "O", "O", "O", "O", "P", "P", "Al", "Al", "O", "O", "O", "O", "Ti", "Ti", "Ti", "Ti", "Ti", "Ti", "Ti", "Ti", "Ti", "Ti", "Ti", "Ti", "Ti", "Ti", "Ti", "N", "N", "N", "N", "N", "N", "N", "N", "N", "N", "N", "N", "N", "N", "N", "Ti", "Ti", "Ti", "Ti", "Ti", "Ti", "Ti", "Ti", "Ti", "Ti", "Ti", "Ti", "Ti", "Ti", "Ti", "N", "N", "N", "N", "N", "N", "N", "N", "N", "N", "N", "N", "N", "N", "N", "Ti", "Ti", "Ti", "Ti", "Ti", "Ti", "Ti", "Ti", "Ti", "Ti", "Ti", "Ti", "Ti", "Ti", "Ti", "N", "N", "N", "N", "N", "N", "N", "N", "N", "N", "N", "N", "N", "N", "N", "Ti", "Ti", "Ti", "Ti", "Ti", "Ti", "Ti", "Ti", "Ti", "Ti", "Ti", "Ti", "Ti", "Ti", "Ti", "N", "N", "N", "N", "N", "N", "N", "N", "N", "N", "N", "N", "N", "N", "N"], "positions_angstrom": [[14.556, -4.508, 5.5], [16.19, -9.118, 5.5], [7.607, -4.986, 5.698], [5.972, -0.375, 5.698], [6.12, -4.339, 6.578], [7.754, -8.949, 6.578], [13.408, -4.277, 6.524], [15.042, -8.887, 6.524], [9.631, -3.502, 6.206], [11.266, -8.113, 6.206], [4.038, -7.967, 6.301], [2.404, -3.357, 6.301], [12.474, -5.483, 6.6], [10.839, -0.872, 6.6], [5.075, -5.73, 6.672], [3.44, -1.119, 6.672], [17.453, -9.068, 6.848], [15.818, -4.457, 6.848], [8.536, -4.394, 6.794], [10.171, -9.005, 6.794], [12.492, -3.057, 6.367], [14.127, -7.667, 6.367], [6.528, -7.723, 6.532], [4.894, -3.112, 6.532], [14.327, -4.064, 7.758], [15.962, -8.674, 7.758], [7.432, -3.61, 7.563], [9.066, -8.22, 7.563], [5.172, -7.215, 7.008], [3.538, -2.605, 7.008], [10.898, -2.571, 6.966], [12.533, -7.181, 6.966], [9.191, -5.428, 7.722], [7.557, -0.817, 7.722], [16.612, -5.625, 7.93], [14.977, -1.015, 7.93], [4.978, -7.388, 8.524], [3.343, -2.778, 8.524], [10.481, -2.66, 8.684], [12.116, -7.27, 8.684], [9.054, -5.771, 9.461], [7.42, -1.161, 9.461], [14.74, -1.158, 9.464], [16.375, -5.768, 9.464], [12.875, -5.079, 9.555], [11.241, -0.469, 9.555], [5.719, -4.921, 9.564], [4.084, -0.31, 9.564], [13.861, -2.377, 9.752], [15.496, -6.988, 9.752], [8.105, -7.186, 9.836], [6.471, -2.576, 9.836], [4.72, -6.314, 9.888], [3.085, -1.703, 9.888], [10.406, -1.707, 9.888], [12.04, -6.318, 9.888], [15.644, -4.514, 9.94], [17.279, -9.124, 9.94], [8.138, -4.41, 10.12], [9.768, -9.037, 10.149], [3.07, -5.865, 10.23], [1.441, -1.271, 10.176], [10.627, -5.86, 10.156], [8.989, -1.243, 10.162], [6.697, -3.997, 10.316], [8.323, -8.608, 10.323], [14.019, -4.006, 10.286], [15.664, -8.622, 10.233], [10.898, -2.46, 11.144], [12.563, -7.126, 11.107], [5.209, -7.281, 11.308], [3.519, -2.283, 11.509], [6.352, -4.057, 11.844], [8.001, -8.627, 11.864], [13.656, -3.838, 12.024], [15.436, -8.486, 12.037], [10.605, -2.702, 12.833], [12.267, -7.366, 12.801], [4.966, -7.161, 12.815], [3.212, -2.586, 12.976], [14.301, -1.598, 13.027], [15.473, -5.947, 12.13], [8.942, -6.0, 12.003], [7.235, -1.497, 12.076], [4.318, -8.393, 13.446], [2.378, -3.854, 13.103], [9.699, -4.118, 13.46], [11.291, -8.729, 13.449], [6.168, -2.68, 12.908], [7.946, -7.194, 12.867], [13.632, -2.975, 13.277], [15.234, -7.256, 12.919], [4.071, -5.941, 13.047], [2.477, -1.475, 13.748], [11.316, -5.945, 13.172], [9.473, -1.47, 13.402], [6.342, -6.911, 13.504], [4.594, -2.77, 13.647], [12.139, -2.702, 13.656], [13.845, -7.349, 13.592], [9.826, -5.622, 13.211], [8.011, -1.037, 13.321], [2.36, -5.576, 12.991], [0.834, -0.82, 14.076], [14.366, -3.657, 14.427], [16.344, -7.002, 13.992], [7.092, -1.857, 14.335], [9.129, -6.602, 14.218], [14.0, -11.897, 16.714], [12.153, -9.406, 16.709], [10.247, -6.973, 16.666], [11.71, -13.724, 16.711], [18.069, -12.642, 16.411], [16.23, -10.01, 16.642], [14.4, -7.569, 16.678], [15.803, -14.375, 16.695], [22.231, -13.135, 16.663], [20.438, -10.672, 16.611], [18.533, -8.131, 16.654], [19.95, -15.003, 16.692], [9.898, -11.249, 16.581], [22.65, -8.809, 16.736], [24.082, -15.573, 16.692], [11.958, -11.579, 16.586], [10.074, -9.1, 16.553], [8.197, -6.664, 16.646], [24.296, -13.427, 16.504], [16.041, -12.19, 16.602], [14.223, -9.739, 16.527], [12.334, -7.278, 16.53], [13.761, -14.034, 16.542], [20.16, -12.83, 16.489], [18.347, -10.211, 15.932], [16.465, -7.894, 16.603], [17.886, -14.694, 16.555], [22.435, -10.955, 16.53], [20.607, -8.495, 16.543], [22.01, -15.28, 16.503], [13.766, -14.05, 18.713], [11.909, -11.569, 18.708], [10.08, -9.131, 18.701], [8.221, -6.654, 18.73], [17.893, -14.62, 18.696], [16.088, -12.191, 18.69], [14.21, -9.73, 18.707], [12.337, -7.278, 18.703], [22.007, -15.264, 18.702], [20.136, -12.793, 18.657], [18.324, -10.372, 18.79], [16.476, -7.907, 18.71], [24.279, -13.396, 18.689], [22.438, -10.984, 18.687], [20.567, -8.533, 18.691], [13.994, -11.887, 18.686], [12.145, -9.425, 18.688], [10.283, -6.974, 18.68], [11.704, -13.724, 18.69], [18.112, -12.489, 18.614], [16.282, -10.049, 18.644], [14.408, -7.578, 18.679], [15.829, -14.346, 18.678], [22.216, -13.12, 18.66], [20.364, -10.664, 18.634], [18.53, -8.215, 18.659], [19.949, -14.96, 18.682], [9.86, -11.268, 18.657], [22.647, -8.822, 18.699], [24.065, -15.574, 18.682], [13.984, -11.886, 20.802], [12.136, -9.427, 20.802], [10.289, -6.968, 20.802], [11.71, -13.73, 20.802], [18.106, -12.5, 20.802], [16.258, -10.041, 20.802], [14.41, -7.582, 20.802], [15.832, -14.344, 20.802], [22.227, -13.115, 20.802], [20.379, -10.656, 20.802], [18.532, -8.197, 20.802], [19.953, -14.959, 20.802], [9.862, -11.271, 20.802], [22.653, -8.812, 20.802], [24.075, -15.574, 20.802], [11.923, -11.578, 20.802], [10.076, -9.119, 20.802], [8.228, -6.66, 20.802], [24.288, -13.422, 20.802], [16.045, -12.193, 20.802], [14.197, -9.734, 20.802], [12.349, -7.275, 20.802], [13.771, -14.037, 20.802], [20.166, -12.808, 20.802], [18.318, -10.349, 20.802], [16.471, -7.89, 20.802], [17.892, -14.652, 20.802], [22.44, -10.964, 20.802], [20.592, -8.504, 20.802], [22.014, -15.267, 20.802], [13.771, -14.037, 22.915], [11.923, -11.578, 22.915], [10.076, -9.119, 22.915], [8.228, -6.66, 22.915], [17.892, -14.652, 22.915], [16.045, -12.193, 22.915], [14.197, -9.734, 22.915], [12.349, -7.275, 22.915], [22.014, -15.267, 22.915], [20.166, -12.808, 22.915], [18.318, -10.349, 22.915], [16.471, -7.89, 22.915], [24.288, -13.422, 22.915], [22.44, -10.963, 22.915], [20.592, -8.504, 22.915], [13.984, -11.886, 22.915], [12.136, -9.427, 22.915], [10.289, -6.968, 22.915], [11.71, -13.73, 22.915], [18.106, -12.5, 22.915], [16.258, -10.041, 22.915], [14.41, -7.582, 22.915], [15.832, -14.344, 22.915], [22.227, -13.115, 22.915], [20.379, -10.656, 22.915], [18.532, -8.197, 22.915], [19.953, -14.959, 22.915], [9.862, -11.271, 22.915], [22.653, -8.812, 22.915], [24.075, -15.574, 22.915]]}, "structure_relaxed_by_DFT": {"cell_angstrom": [[3.269, -9.221, 0.0], [14.638, 0.0, 0.0], [0.0, 0.0, 28.415]], "elements": ["O", "O", "O", "O", "Al", "Al", "P", "P", "O", "O", "O", "O", "O", "O", "O", "O", "Al", "Al", "P", "P", "O", "O", "O", "O", "O", "O", "O", "O", "P", "P", "Al", "Al", "O", "O", "O", "O", "O", "O", "O", "O", "Al", "Al", "P", "P", "O", "O", "O", "O", "O", "O", "O", "O", "Al", "Al", "P", "P", "O", "O", "O", "O", "O", "O", "O", "O", "P", "P", "Al", "Al", "O", "O", "O", "O", "O", "O", "O", "O", "Al", "Al", "P", "P", "O", "O", "O", "O", "O", "O", "O", "O", "Al", "Al", "P", "P", "O", "O", "O", "O", "O", "O", "O", "O", "P", "P", "Al", "Al", "O", "O", "O", "O", "Ti", "Ti", "Ti", "Ti", "Ti", "Ti", "Ti", "Ti", "Ti", "Ti", "Ti", "Ti", "Ti", "Ti", "Ti", "N", "N", "N", "N", "N", "N", "N", "N", "N", "N", "N", "N", "N", "N", "N", "Ti", "Ti", "Ti", "Ti", "Ti", "Ti", "Ti", "Ti", "Ti", "Ti", "Ti", "Ti", "Ti", "Ti", "Ti", "N", "N", "N", "N", "N", "N", "N", "N", "N", "N", "N", "N", "N", "N", "N", "Ti", "Ti", "Ti", "Ti", "Ti", "Ti", "Ti", "Ti", "Ti", "Ti", "Ti", "Ti", "Ti", "Ti", "Ti", "N", "N", "N", "N", "N", "N", "N", "N", "N", "N", "N", "N", "N", "N", "N", "Ti", "Ti", "Ti", "Ti", "Ti", "Ti", "Ti", "Ti", "Ti", "Ti", "Ti", "Ti", "Ti", "Ti", "Ti", "N", "N", "N", "N", "N", "N", "N", "N", "N", "N", "N", "N", "N", "N", "N"], "positions_angstrom": [[14.556, -4.508, 5.5], [16.19, -9.118, 5.5], [7.607, -4.986, 5.698], [5.972, -0.375, 5.698], [6.12, -4.339, 6.578], [7.754, -8.949, 6.578], [13.408, -4.277, 6.524], [15.042, -8.887, 6.524], [9.631, -3.502, 6.206], [11.266, -8.113, 6.206], [4.038, -7.967, 6.301], [2.404, -3.357, 6.301], [12.474, -5.483, 6.6], [10.839, -0.872, 6.6], [5.075, -5.73, 6.672], [3.44, -1.119, 6.672], [17.453, -9.068, 6.848], [15.818, -4.457, 6.848], [8.536, -4.394, 6.794], [10.171, -9.005, 6.794], [12.492, -3.057, 6.367], [14.127, -7.667, 6.367], [6.528, -7.723, 6.532], [4.894, -3.112, 6.532], [14.327, -4.064, 7.758], [15.962, -8.674, 7.758], [7.432, -3.61, 7.563], [9.066, -8.22, 7.563], [5.172, -7.215, 7.008], [3.538, -2.605, 7.008], [10.898, -2.571, 6.966], [12.533, -7.181, 6.966], [9.191, -5.428, 7.722], [7.557, -0.817, 7.722], [16.612, -5.625, 7.93], [14.977, -1.015, 7.93], [4.978, -7.388, 8.524], [3.343, -2.778, 8.524], [10.481, -2.66, 8.684], [12.116, -7.27, 8.684], [9.054, -5.771, 9.461], [7.42, -1.161, 9.461], [14.74, -1.158, 9.464], [16.375, -5.768, 9.464], [12.875, -5.079, 9.555], [11.241, -0.469, 9.555], [5.719, -4.921, 9.564], [4.084, -0.31, 9.564], [13.861, -2.377, 9.752], [15.496, -6.988, 9.752], [8.105, -7.186, 9.836], [6.471, -2.576, 9.836], [4.72, -6.314, 9.888], [3.085, -1.703, 9.888], [10.406, -1.707, 9.888], [12.04, -6.318, 9.888], [15.644, -4.514, 9.94], [17.279, -9.124, 9.94], [8.136, -4.406, 10.081], [9.765, -9.031, 10.11], [3.081, -5.86, 10.18], [1.448, -1.256, 10.146], [10.628, -5.847, 10.119], [8.992, -1.224, 10.116], [6.697, -3.996, 10.327], [8.322, -8.606, 10.337], [14.016, -4.009, 10.326], [15.661, -8.621, 10.282], [10.881, -2.464, 11.132], [12.547, -7.122, 11.1], [5.21, -7.268, 11.28], [3.508, -2.35, 11.455], [6.377, -4.058, 11.845], [8.018, -8.63, 11.867], [13.605, -3.876, 12.009], [15.43, -8.484, 12.045], [10.61, -2.688, 12.852], [12.261, -7.332, 12.821], [4.96, -7.18, 12.797], [3.225, -2.583, 12.951], [14.336, -1.652, 12.957], [15.53, -5.944, 12.16], [8.932, -6.013, 11.996], [7.244, -1.494, 12.037], [4.302, -8.421, 13.359], [2.408, -3.856, 13.123], [9.672, -4.099, 13.415], [11.276, -8.707, 13.388], [6.214, -2.684, 12.937], [7.967, -7.215, 12.923], [13.641, -3.002, 13.276], [15.246, -7.249, 12.941], [4.069, -5.957, 13.04], [2.489, -1.448, 13.65], [11.308, -5.907, 13.142], [9.491, -1.42, 13.33], [6.337, -6.938, 13.474], [4.617, -2.732, 13.598], [12.15, -2.685, 13.628], [13.844, -7.324, 13.571], [9.814, -5.607, 13.205], [8.021, -1.016, 13.285], [2.366, -5.574, 13.137], [0.825, -0.838, 14.052], [14.356, -3.71, 14.392], [16.343, -7.053, 14.023], [7.138, -1.838, 14.3], [9.144, -6.591, 14.214], [14.004, -11.898, 16.685], [12.167, -9.404, 16.688], [10.255, -6.966, 16.646], [11.712, -13.716, 16.683], [18.072, -12.654, 16.454], [16.246, -10.018, 16.621], [14.415, -7.565, 16.668], [15.806, -14.375, 16.669], [22.236, -13.127, 16.637], [20.43, -10.681, 16.606], [18.539, -8.134, 16.64], [19.958, -14.995, 16.674], [9.89, -11.239, 16.6], [22.65, -8.812, 16.696], [24.081, -15.584, 16.663], [11.957, -11.575, 16.581], [10.082, -9.105, 16.539], [8.202, -6.664, 16.637], [24.301, -13.42, 16.482], [16.048, -12.184, 16.592], [14.229, -9.735, 16.512], [12.342, -7.277, 16.509], [13.763, -14.037, 16.521], [20.161, -12.815, 16.48], [18.336, -10.193, 15.844], [16.474, -7.903, 16.613], [17.892, -14.689, 16.551], [22.436, -10.958, 16.525], [20.607, -8.5, 16.52], [22.013, -15.286, 16.488], [13.774, -14.046, 18.675], [11.915, -11.571, 18.685], [10.082, -9.127, 18.676], [8.226, -6.655, 18.701], [17.897, -14.623, 18.672], [16.092, -12.185, 18.673], [14.22, -9.741, 18.669], [12.343, -7.281, 18.676], [22.021, -15.267, 18.67], [20.148, -12.791, 18.639], [18.326, -10.375, 18.773], [16.483, -7.912, 18.697], [24.29, -13.4, 18.661], [22.44, -10.979, 18.656], [20.572, -8.533, 18.663], [13.998, -11.89, 18.658], [12.149, -9.428, 18.666], [10.287, -6.972, 18.657], [11.712, -13.723, 18.666], [18.115, -12.501, 18.612], [16.282, -10.05, 18.628], [14.415, -7.58, 18.661], [15.832, -14.346, 18.658], [22.223, -13.117, 18.638], [20.371, -10.664, 18.626], [18.534, -8.209, 18.65], [19.958, -14.96, 18.658], [9.863, -11.265, 18.649], [22.649, -8.819, 18.663], [24.075, -15.574, 18.657], [13.987, -11.888, 20.782], [12.14, -9.429, 20.782], [10.292, -6.97, 20.782], [11.714, -13.732, 20.782], [18.109, -12.503, 20.782], [16.261, -10.044, 20.782], [14.413, -7.585, 20.782], [15.835, -14.347, 20.782], [22.23, -13.118, 20.782], [20.383, -10.659, 20.782], [18.535, -8.2, 20.782], [19.956, -14.962, 20.782], [9.866, -11.273, 20.782], [22.656, -8.814, 20.782], [24.078, -15.577, 20.782], [11.927, -11.581, 20.782], [10.079, -9.122, 20.782], [8.231, -6.663, 20.782], [24.291, -13.425, 20.782], [16.048, -12.196, 20.782], [14.2, -9.737, 20.782], [12.353, -7.278, 20.782], [13.774, -14.04, 20.782], [20.17, -12.81, 20.782], [18.322, -10.351, 20.782], [16.474, -7.892, 20.782], [17.896, -14.654, 20.782], [22.443, -10.966, 20.782], [20.596, -8.507, 20.782], [22.017, -15.269, 20.782], [13.774, -14.04, 22.895], [11.927, -11.581, 22.895], [10.079, -9.122, 22.895], [8.231, -6.663, 22.895], [17.896, -14.654, 22.895], [16.048, -12.196, 22.895], [14.2, -9.737, 22.895], [12.353, -7.278, 22.895], [22.017, -15.269, 22.895], [20.17, -12.81, 22.895], [18.322, -10.351, 22.895], [16.474, -7.892, 22.895], [24.291, -13.425, 22.895], [22.443, -10.966, 22.895], [20.596, -8.507, 22.895], [13.987, -11.888, 22.895], [12.14, -9.429, 22.895], [10.292, -6.97, 22.895], [11.714, -13.732, 22.895], [18.109, -12.503, 22.895], [16.261, -10.044, 22.895], [14.413, -7.585, 22.895], [15.835, -14.347, 22.895], [22.23, -13.118, 22.895], [20.383, -10.659, 22.895], [18.535, -8.2, 22.895], [19.956, -14.962, 22.895], [9.866, -11.273, 22.895], [22.656, -8.814, 22.895], [24.078, -15.577, 22.895]]}, "notes_on_the_results": {"warnings": ["The first layer has been pulled out of shape. For 1 of its 15 N, the nearest atom of the film's other layers is 2.93 Å away, against 2.11 Å as it was laid. Parting the film just behind that layer wasn't calculated.", "The face's reconstructions come from short searches, so the film or the bare face may prefer yet another."]}, "run_times": ["search of a film's placings with PET-MAD (228 atoms): 326 s on 16 vCPUs (AMD EPYC).", "r²SCAN+rVV10 relaxation of a slab, 5 runs (108 to 228 atoms): 97 to 989 s each on 16 vCPUs (AMD EPYC).", "r²SCAN+rVV10 single point of a bare slab, 2 runs (108 atoms): 48 to 79 s each on 16 vCPUs (Intel Xeon).", "r²SCAN+rVV10 single point of a bare film in the DFT code, 2 runs (120 atoms): 139 to 153 s each on 16 vCPUs (Intel Xeon).", "r²SCAN+rVV10 single point of a joined cell, 2 runs (228 atoms): 126 to 167 s each on 32 vCPUs (Intel Xeon).", "r²SCAN+rVV10 single point of a crystal (18 atoms): 4 s on 16 vCPUs (AMD EPYC).", "HSE06 single point of a crystal (18 atoms): 16 s on 16 vCPUs (Intel Xeon).", "search of a film's placings with PET-MAD (228 atoms): 206 s on 16 vCPUs (Intel Xeon).", "r²SCAN+rVV10 relaxation of a joined cell (228 atoms): 557 s on 32 vCPUs (Intel Xeon).", "r²SCAN+rVV10 relaxation of a bare slab, 2 runs (108 atoms): 163 to 1,147 s each on 16 vCPUs (Intel Xeon).", "r²SCAN+rVV10 relaxation of a bare film in the DFT code, 2 runs (120 atoms): 296 to 1,268 s each on 16 vCPUs (AMD EPYC, Intel Xeon)."]}